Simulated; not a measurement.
{"formula": "Na3In3RhO8", "space_group": "R-3m", "property": "orbital make-up of the electronic states", "method": {"name": "r²SCAN, with Löwdin's projections of the states", "program": "our DFT code", "known_error": "In our tests on 61 crystals, our DFT code and VASP agreed within 0.05 eV on a centre and 1 point on a share nine times in ten, but another choice of orbitals often changes a share by 10 to 60% of itself, and typically moves a centre by 0.1 eV, or by 0.3 for an early metal's d and 0.7 for a metal's p."}, "notes": ["Our DFT code projects the states on free atoms' orbitals, made orthogonal by Löwdin's method, and our own script averages over energy, so counts and shares are approximate.", "A shell's centre is the mean energy of the middle 80% of its filled states, over all its element's atoms, and its marks are the means around their 10% and 90% points. Its count includes its share of the bonds, so a formally empty shell has one too.", "What a shell has below the lowest energy that is counted, as in the 2s bands of N, O and F, is left out, so its count can be short.", "Energies are from the valence-band top, and states are counted down to −12 eV, or −17 for In 5s. A shell may have gaps between its marks, so its centre is a mean and needn't be a level. Weight in a distant band can pull a mark far out, and the centre too.", "The shares of the highest filled and the lowest empty state are means over any states that are degenerate with them. Those within 0.3 eV can differ, since a flatter band nearby can outweigh that state.", "The rest of the states lies in shells that aren't named, such as most elements' outer s, or in no orbital, as between the atoms. Most metals' empty p shells aren't projected on, so their neighbours' counts and shares take in part of that weight.", "These states are calculated without spin–orbit coupling, which would split In 5p.", "The remaining notes are on the crystal's structure and ground state.", "r²SCAN can choose the wrong magnetic order, or give one to a crystal that really has none."], "caution": "The crystal's structure or ground state is in some doubt; see the notes after the results.", "structure": {"cell": {"a": 6.409, "c": 16.249}, "sites": [["Na", "9d", 0.5, 0, 0.5], ["In", "9e", 0.5, 0, 0], ["Rh", "3a", 0, 0, 0], ["O", "6c", 0, 0, 0.2624], ["O", "18h", 0.1543, 0.8457, 0.0663]], "relaxed_in": "r²SCAN", "starting_structure": "a calculated one from the Alexandria database"}, "values": {"filled_shells": {"In 5s": {"electrons_per_atom": 0.6, "centre_eV": -5.2, "lower_mark_eV": -6.1, "upper_mark_eV": -2.5}, "In 5p": {"electrons_per_atom": 0.7, "centre_eV": -3.73, "lower_mark_eV": -5.2, "upper_mark_eV": -1.7}, "Rh 4d": {"electrons_per_atom": 6.9, "centre_eV": -2.94, "lower_mark_eV": -5.6, "upper_mark_eV": -0.2}, "O 2p": {"electrons_per_atom": 5.0, "centre_eV": -2.78, "lower_mark_eV": -5.2, "upper_mark_eV": -1.2}}, "shares_within_0.3_eV_of_the_valence_band_top_percent": {"Rh 4d": 53, "O 2p": 41, "In 5s": 2, "In 5p": 2, "the rest": 2}, "shares_within_0.3_eV_of_the_conduction_band_bottom_percent": {"Rh 4d": 64, "O 2p": 30, "In 5s": 2, "In 5p": 1, "the rest": 2}, "shares_of_the_highest_filled_state_percent": {"O 2p": 50, "Rh 4d": 44, "In 5s": 3, "the rest": 2}, "shares_of_the_lowest_empty_state_percent": {"Rh 4d": 60, "O 2p": 29, "In 5s": 7, "the rest": 4}, "other_spins_edge_below_the_valence_band_top_eV": 0.22, "other_spins_edge_above_the_conduction_band_bottom_eV": 1.98, "top_and_bottom_have_opposite_spins": false}, "ground_state": {"method": "r²SCAN", "program": "our DFT code", "energy_above_hull_meV_per_atom": 29, "magnetic_order": "ferromagnetic", "kind_of_order_is_decided_in_this_method": false}, "notes_on_the_results": {"notes": ["The remaining notes are on the crystal's structure and ground state.", "The magnetic order is undecided, since the lowest states are too close to rank with confidence.", "Without a U, the gap in r²SCAN of a compound with moments on an open d shell can be several times too narrow.", "The ground state leaves out spin–orbit coupling, which is strong on Rh, and can change or remove the moments, and with them the order and any gap."]}, "run_times": {"this_property": ["Our DFT code, r²SCAN single point with density of states (15 atoms, 6×6×6 k-mesh, 11×11×11 k-mesh for the density of states, spin-polarised): 57 s on 16 vCPUs (Intel Xeon)."]}}